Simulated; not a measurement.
{"formula": "Na3Sc2IrO6", "space_group": "C2/m", "property": "refractive index and optical absorption", "method": {"name": "r²SCAN by independent particles, moved to HSE06's gap, without excitons, local fields, phonons or spin–orbit coupling", "program": "dft", "known_error": "In our tests on 54 crystals with direct gaps over 1.2 eV, it missed the refractive index measured below the gap by 3% on average, while Abbe numbers were about a quarter too high, and absorption near the edge was often only half the measured."}, "notes": ["If p, d or f levels of Ir form a band edge, spin–orbit coupling mixes them, which can brighten a weak or forbidden transition, though not one that parity forbids.", "If this gap lies between the filled and the empty d levels of Ir, excitations within that shell can absorb light far below it.", "The onsets share the error of HSE06's gap. We have no test on such crystals, and in our tests on nine compounds of Pd, Pt or Ir without moments, none an oxide, fluoride or chloride, HSE06 missed the measured gap by 0.3 eV on average, either way.", "Coordinates of k are in the reciprocal axes of the conventional cell.", "The remaining notes are on the crystal's structure and ground state.", "In our tests on compounds of Rh, Ir, Pd, Pt or Au with oxygen or a halogen, the gap in r²SCAN was typically 30 to 50% narrower than HSE06's, which may itself be too wide.", "With spin–orbit coupling a gap in r²SCAN is usually too narrow, so it needn't be nearer the real one than the gap without."], "caution": "Some of these results are doubtful; see the notes after them.", "structure": {"cell": {"a": 5.374, "b": 9.295, "c": 5.699, "beta": 108.21}, "sites": [["Na", "2a", 0, 0, 0], ["Na", "4g", 0, 0.3377, 0], ["Sc", "4h", 0, 0.167, 0.5], ["Ir", "2d", 0, 0.5, 0.5], ["O", "4i", 0.2353, 0, 0.7098], ["O", "8j", 0.2373, 0.3329, 0.7109]], "relaxed_in": "r²SCAN", "starting_structure": "a calculated one, made by putting other elements into a structure from the Materials Project or the Crystallography Open Database and relaxing it with the learned potential PET-OMat"}, "values": {"refractive_index_at_long_wavelengths": 2.0, "electronic_permittivity": 3.98, "refractive_index_at_589_nm": 2.04, "refractive_index_at_589_nm_by_polarisation": {"perpendicular to the ab plane": 1.91, "along a": 2.1, "along b": 2.11}, "birefringence_at_long_wavelengths": 0.172, "birefringence_at_589_nm": 0.195, "abbe_number": 30, "onset_of_direct_absorption_at_1_per_μm_eV": 4.32, "onset_above_band_gap_eV": 0.17, "onset_of_direct_absorption_at_10_per_μm_eV": 4.44, "direct_absorption_at_589_nm_per_μm": 0, "efficiency_of_an_ideal_solar_cell_0.5_μm_thick_by_direct_absorption_percent": 0.0}, "ground_state": {"method": "r²SCAN", "program": "dft", "energy_above_hull_meV_per_atom": 23, "magnetic_order": "none"}, "notes_on_the_results": {"notes": ["Every transition is moved up by 1.37 eV, which makes the least direct gap 4.26 eV, as in HSE06. The band gap in HSE06 is 4.16 eV, and without phonons nothing is absorbed between the two.", "The transition across r²SCAN's least direct gap, at a point near k = (0.23, 0.67, 0.29), is forbidden or nearly so: its Kane energy 2|p|²/m is under 0.01 eV. The first transition at that point whose mean Kane energy is 1 eV or more lies 2.62 eV higher.", "The polarisations' onsets lie close together: their spread, from where one reaches 1 per μm to where all do, is 0.06 eV.", "Up to 11 eV, the mean ε₂, smoothed by 0.1 eV, has 6 peaks, of which the lowest in energy and the most prominent are 1.3 at 4.5 eV, 3.7 at 5.4 eV, 6.5 at 7.3 eV and 6.1 at 10.7 eV.", "Spin–orbit coupling, which is left out, narrows the least direct gap by 0.23 eV, and may move the onsets by as much."]}, "run_times": {"this_property": ["HSE06 single point with band energies (12 atoms, 84 k-points, bands at 8 k-points): 22 s on 16 vCPUs (AMD EPYC).", "r²SCAN single point with independent-particle optics (12 atoms, 135 k-points, 98 bands, k·p interpolation between the k-points): 75 s on 4 vCPUs (Intel Xeon).", "r²SCAN single point with independent-particle optics (12 atoms, 135 k-points, 1 k-point for the optics, 34 empty bands): 20 s on 4 vCPUs (Intel Xeon).", "Together these used 12 vCPU-minutes."]}}